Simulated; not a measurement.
{"formula": "La6Au2S", "space_group": "P2_1/c", "property": "plasma frequency and Fermi velocity", "method": {"name": "r²SCAN", "program": "The DFT code and BoltzTraP2 26.3.1", "known_error": "In our tests on 28 metals, its plasma frequencies missed the measured ones by 13% in the median and were mostly too high, most of all in the magnets Fe and FeSn, at 1.7 and 2.6 times the measured."}, "notes": ["BoltzTraP2 interpolated the bands from 2042 irreducible k-points. The sums over the Fermi surface are at 300 K, without spin–orbit coupling. The plasma frequency is Drude's, unscreened. All electrons are taken to have one mean free path λ, which isn't calculated. Correlations that make electrons heavier are left out.", "These are the figures of the magnetic order that is given, and can change much with that order."], "caution": "The crystal's structure or ground state is in some doubt; see the notes after the results.", "values": {"plasma_frequency_eV": 1.37, "rms_fermi_velocity_1e5_m_per_s": 1.57, "resistivity_times_mean_free_path_1e-16_ohm_m2": 45.4, "lowest_plasma_frequency_eV": 1.26, "highest_plasma_frequency_eV": 1.46, "resistivity_times_mean_free_path_along_best_axis_1e-16_ohm_m2": 40.1, "resistivity_times_mean_free_path_along_worst_axis_1e-16_ohm_m2": 54.0, "spin_polarisation_of_current_percent": 4}, "structure": {"cell": {"a": 7.034, "b": 7.675, "c": 12.666, "beta": 121.26}, "sites": [["La", "4e", 0.0987, 0.0347, 0.2519], ["La", "4e", 0.2385, 0.6709, 0.0661], ["La", "4e", 0.404, 0.1908, 0.0707], ["Au", "4e", 0.3284, 0.1147, 0.7636], ["S", "2a", 0, 0, 0]], "relaxed_in": "r²SCAN", "starting_structure": "a calculated one from the Alexandria database"}, "ground_state": {"method": "r²SCAN", "program": "dft", "energy_above_hull_meV_per_atom": 55, "magnetic_order": "ferromagnetic", "kind_of_order_is_decided_in_this_method": false}, "notes_on_the_results": {"notes": ["The plasma frequency is 1.46 eV along b, 1.37 at 13° from the normal to the bc plane and 1.26 at 13° from c, with a root mean square of 1.37.", "The resistivity times λ is 40.1 × 10⁻¹⁶ Ω m² along b, 44.1 at 9° from the normal to the bc plane and 54.0 at 9° from c, with a harmonic mean of 45.4.", "The mean plasma frequency is 0.98 eV for the majority spin and 0.95 eV for the minority spin, which add in squares. In these sums the two spins have 0.48 and 0.46 states per eV and atom, with root-mean-square velocities of 1.59 and 1.56 × 10⁵ m/s. With one relaxation time, the current's spin polarisation is 4%, in favour of the majority spin.", "The remaining notes are on the crystal's structure and ground state.", "The magnetic order is undecided, since a rougher run with opposed spins, which are slight within the atomic spheres, ended near or below parallel spins and wasn't followed up. DFT often gives a metal weak moments that the real one lacks, so this one's may not be real."]}, "run_times": {"this_property": ["r²SCAN single point with band energies, 13 runs (18 atoms, 168 k-points, spin-polarised): from 3.2 min (bands at 44 k-points) to 12 min (bands at 510 k-points) on 16 vCPUs, summing to 84 min.", "BoltzTraP2, band interpolation and Boltzmann transport, 5 runs (18 atoms): from 3 s (25 bands, 44 irreducible k-points) to 30 s (26 bands, 2,042 irreducible k-points) on 4 vCPUs (AMD EPYC), summing to 49 s.", "Together these used 22 vCPU-hours."]}}